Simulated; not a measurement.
{"material": "amorphous SiO₂/largely crystalline HfO₂ with an oxide layer of 50% Hg and 50% Ta", "family": "dipole layers between amorphous silica and largely crystalline hafnia", "design": {"dopant": "Hg", "codopant": "Ta", "share": 50}, "added_cations_1e14_per_cm2": {"Hg": 3.63, "Ta": 3.63}, "method": "Learned potentials made this structure. NEP89 quenched the two films, and PET-MAD relaxed them, and then, with every mass set to 25 u, melted the middle of the stack at 5000 K, held it at 3200 K for 4.5 ps, cooled it to 1400 K in 9 ps and then to 100 K, and relaxed it. r²SCAN at 500 eV (PAW, Γ point, dipole correction) then relaxed it for up to 12 steps, towards 0.12 eV/Å. Atoms tagged 0 stayed where the potentials put them, and those tagged 2 moved as one body. The undoped stacks' and crystalline oxides' values were calculated beforehand in the DFT code, with the same PAW files. A threshold shift is the vacuum step of a blank, which is the same stack with a layer of HfO₂, less this stack's.", "check_against_measurements": "This method missed its check: for six elements, differences between mean shifts were 0.32 V off, where 0.25 was allowed and predicting no change gives 0.44. That supports a large change's direction, and not its size. The other quantities are unchecked. No measured shift was compared for Hg.", "limits": "There is no silicon channel, gate metal or fixed charge, and the layer was put at the interface by hand. The potentials have no explicit long-range electrostatics. PET-MAD's energies favour large dipoles more than r²SCAN's do, so it probably exaggerates differences between layers. The slab's free faces can set its gap. The melt's height is fixed by an assumed volume for each oxide, which the added thickness mostly repeats.", "note": "This is one small glass. Its step scatters from glass to glass by 0.6 to 1.2 V, depending on the layer, so only the mean of many is a prediction. A state's shares are as the DFT code divides it among the atoms, and another division would give other shares.", "zero_of_the_shifts": "The blank only adds HfO₂ to HfO₂, which should shift nothing, yet its vacuum step lies 0.26 ± 0.05 V from that of the stack with no layer, for an unknown cause. So the zero of these shifts is unsure by about that much, and those from the blank were mostly more negative than the measured ones.", "left_out_of_the_mean_because": "the gap was under 0.2 eV", "r2SCAN": {"vacuum_step_hafnia_less_silica_eV": -0.94, "slab_gap_eV": 0.067, "highest_filled_state_shares": {"O": 0.95, "Si": 0.02, "Hf": 0.01, "Ta": 0.0, "Hg": 0.02}, "lowest_empty_state_shares": {"O": 0.96, "Si": 0.0, "Hf": 0.03, "Ta": 0.0, "Hg": 0.01}, "threshold_shift_V": -0.036, "largest_force_left_eV_per_angstrom": 0.144, "dopants": {"Hg": {"effective_coordination_number": 1.93, "oxygen_bond_angstrom": 2.16, "share_of_its_oxygens_on_Si": 0.57, "share_of_its_oxygens_on_Hf": 0.29}, "Ta": {"effective_coordination_number": 4.96, "oxygen_bond_angstrom": 1.936, "share_of_its_oxygens_on_Si": 0.22, "share_of_its_oxygens_on_Hf": 0.72}}, "Si_O_Si_bridges": 42, "oxygens_on_one_Si": 12, "O_O_bonds": 0}, "structure_from_the_learned_potentials": {"cell_angstrom": [10.5, 10.5, 30.0], "elements": "O O O O O O Si O Si Si Si O O O O O Si Si Si O O O O O O Si Si Si O O O Si O O O O Si O O O O Si O O O O Si Si O O Si Si O O Si O O O O O Si Si Si Si O O O Si O O O Si O O Hf O O Hf O Hf O O O Hf O Hf O O O O Hf O Hf Hf Hf Hf O O O O O O Hf O O O Hf O Hf O O O O Hf O O Hf Hf O O O Hf O O Hf O Hf O O O Hf Hf O O O Hf Hf O O O O Hf O O O O O O O Ta Ta O O O Hg O Hg O O Ta Ta O O Hg O Hg", "tags": "1011100110110100010100100110001000010111100100001000111100111110010101012111221222212211122121112112112221111211222212122112211221112212211122211111111111111111111111", "positions_angstrom": [[8.075, 2.725, 10.009], [5.072, 6.774, 6.792], [5.336, 6.388, 10.419], [7.916, 4.188, 12.039], [4.814, 7.611, 14.597], [7.881, 7.636, 6.454], [1.552, 8.604, 6.797], [7.592, 7.874, 10.976], [4.091, 5.385, 10.141], [4.148, 9.952, 6.63], [9.085, 9.737, 13.845], [3.047, 5.99, 11.206], [2.979, 3.093, 6.699], [3.386, 2.513, 12.692], [3.766, 5.393, 8.522], [9.77, 1.144, 8.886], [4.413, 2.364, 6.93], [7.229, 9.464, 11.286], [8.202, 1.289, 9.29], [4.173, 3.834, 10.519], [1.189, 4.68, 8.281], [5.832, 3.13, 6.622], [10.432, 9.807, 12.958], [2.469, 7.542, 7.662], [9.342, 5.638, 5.733], [1.652, 6.671, 11.573], [3.224, 1.166, 13.633], [9.357, 4.074, 6.18], [6.7, 7.83, 8.646], [0.802, 9.751, 7.66], [0.908, 6.753, 10.138], [0.252, 5.694, 9.142], [4.373, 0.968, 6.082], [9.897, 6.681, 8.141], [2.63, 5.498, 6.198], [7.551, 5.46, 9.746], [3.447, 0.871, 9.084], [7.294, 2.491, 16.522], [0.792, 10.055, 10.421], [5.928, 2.399, 11.635], [1.804, 8.21, 12.056], [7.42, 2.819, 6.902], [1.883, 1.278, 8.9], [6.713, 4.94, 17.11], [0.444, 3.66, 6.092], [4.423, 2.023, 8.519], [1.805, 4.212, 6.824], [0.62, 0.262, 8.9], [7.78, 0.008, 10.156], [3.784, 10.035, 8.222], [9.432, 7.019, 6.601], [6.34, 7.835, 7.068], [2.64, 3.956, 16.025], [9.902, 4.681, 10.118], [6.808, 6.875, 9.959], [0.903, 5.801, 12.725], [8.34, 2.939, 5.494], [7.462, 1.465, 7.836], [5.633, 9.602, 11.334], [3.828, 1.08, 10.635], [4.341, 2.462, 11.369], [8.376, 4.254, 10.461], [5.214, 7.67, 16.145], [3.541, 6.37, 7.247], [8.438, 3.956, 7.578], [7.885, 9.72, 12.757], [2.795, 9.296, 5.924], [6.936, 3.056, 12.755], [5.598, 9.187, 6.504], [8.996, 8.335, 14.763], [0.24, 7.899, 6.058], [1.23, 9.734, 11.976], [7.646, 3.128, 22.488], [3.175, 0.457, 18.146], [2.432, 6.716, 20.139], [8.98, 4.656, 20.853], [7.646, 10.129, 22.488], [3.808, 1.374, 22.985], [1.851, 5.583, 18.35], [1.142, 6.623, 24.08], [7.69, 1.376, 24.445], [10.174, 6.625, 22.686], [10.173, 3.125, 22.688], [7.727, 3.046, 20.339], [2.437, 4.874, 24.456], [1.143, 3.123, 24.08], [0.987, 2.868, 19.657], [9.532, 5.318, 17.603], [6.231, 8.159, 20.966], [7.69, 4.876, 24.443], [6.397, 3.123, 24.075], [3.375, 8.38, 20.983], [9.06, 4.874, 22.972], [10.235, 1.451, 18.941], [2.8, 3.358, 20.328], [5.788, 3.313, 17.916], [10.496, 1.374, 24.501], [9.576, 10.286, 17.854], [1.47, 4.973, 20.732], [5.25, 1.373, 24.506], [4.603, 8.883, 16.992], [8.99, 0.157, 15.182], [1.143, 10.123, 24.081], [10.496, 4.875, 24.502], [2.396, 6.627, 22.499], [7.169, 9.67, 18.354], [10.41, 4.769, 19.438], [4.877, 1.829, 16.633], [2.673, 2.036, 16.904], [10.172, 10.123, 22.689], [4.264, 6.741, 19.223], [3.364, 1.47, 20.867], [4.921, 10.124, 22.693], [6.396, 6.623, 24.074], [2.437, 1.377, 24.457], [5.249, 8.373, 24.506], [6.316, 1.636, 14.954], [9.06, 1.374, 22.973], [6.474, 1.851, 19.067], [2.395, 3.128, 22.497], [7.647, 6.628, 22.488], [5.677, 6.288, 20.409], [0.051, 6.878, 19.77], [2.438, 8.376, 24.454], [3.809, 8.373, 22.983], [8.729, 1.3, 20.764], [7.002, 9.773, 20.414], [5.25, 4.874, 24.506], [7.689, 8.375, 24.442], [6.627, 10.322, 16.035], [2.881, 10.115, 20.054], [5.261, 0.046, 17.795], [10.495, 8.372, 24.502], [4.921, 3.124, 22.693], [5.045, 10.167, 19.76], [6.397, 10.122, 24.075], [9.06, 8.374, 22.972], [1.795, 8.436, 19.04], [9.048, 3.113, 18.83], [9.227, 7.94, 17.565], [4.921, 6.623, 22.691], [3.808, 4.873, 22.984], [2.395, 10.13, 22.498], [3.952, 4.991, 20.949], [0.743, 10.436, 19.882], [1.557, 6.591, 15.592], [6.894, 7.645, 16.436], [7.381, 6.586, 19.251], [6.226, 4.323, 19.762], [10.323, 8.66, 19.165], [7.915, 6.265, 17.573], [7.747, 1.838, 13.468], [2.418, 1.45, 14.992], [8.996, 8.887, 20.512], [5.082, 8.728, 13.032], [3.731, 3.286, 18.469], [0.695, 3.864, 14.458], [4.726, 0.682, 13.993], [6.013, 3.472, 14.018], [2.664, 5.693, 16.676], [8.25, 9.471, 16.672], [4.452, 6.299, 16.629], [2.365, 0.113, 12.697], [9.183, 3.075, 15.876], [0.729, 1.929, 17.254], [10.336, 6.956, 14.053]]}, "structure_after_r2SCAN": {"cell_angstrom": [10.5, 10.5, 30.0], "elements": "O O O O O O Si O Si Si Si O O O O O Si Si Si O O O O O O Si Si Si O O O Si O O O O Si O O O O Si O O O O Si Si O O Si Si O O Si O O O O O Si Si Si Si O O O Si O O O Si O O Hf O O Hf O Hf O O O Hf O Hf O O O O Hf O Hf Hf Hf Hf O O O O O O Hf O O O Hf O Hf O O O O Hf O O Hf Hf O O O Hf O O Hf O Hf O O O Hf Hf O O O Hf Hf O O O O Hf O O O O O O O Ta Ta O O O Hg O Hg O O Ta Ta O O Hg O Hg", "tags": "1011100110110100010100100110001000010111100100001000111100111110010101012111221222212211122121112112112221111211222212122112211221112212211122211111111111111111111111", "positions_angstrom": [[8.082, 2.708, 10.037], [5.072, 6.774, 6.792], [5.391, 6.266, 10.417], [7.88, 4.269, 11.988], [4.587, 7.589, 14.46], [7.881, 7.636, 6.454], [1.552, 8.604, 6.797], [7.618, 7.807, 10.928], [4.021, 5.448, 10.147], [4.148, 9.952, 6.63], [8.972, 9.844, 13.696], [3.099, 6.279, 11.191], [2.979, 3.093, 6.699], [3.308, 2.499, 12.706], [3.766, 5.393, 8.522], [9.77, 1.144, 8.886], [4.413, 2.364, 6.93], [7.177, 9.385, 11.159], [8.202, 1.289, 9.29], [3.795, 3.913, 10.548], [1.189, 4.68, 8.281], [5.832, 3.13, 6.622], [10.346, 10.098, 12.909], [2.469, 7.542, 7.662], [9.342, 5.638, 5.733], [1.607, 6.699, 11.584], [3.262, 1.057, 13.5], [9.357, 4.074, 6.18], [6.7, 7.83, 8.646], [0.802, 9.751, 7.66], [0.891, 6.749, 10.144], [0.252, 5.694, 9.142], [4.373, 0.968, 6.082], [9.897, 6.681, 8.141], [2.63, 5.498, 6.198], [7.588, 5.432, 9.629], [3.447, 0.871, 9.084], [7.264, 2.287, 16.368], [0.752, 10.018, 10.384], [5.779, 2.699, 11.504], [1.502, 8.205, 12.172], [7.42, 2.819, 6.902], [1.883, 1.278, 8.9], [6.665, 4.746, 16.861], [0.444, 3.66, 6.092], [4.423, 2.023, 8.519], [1.805, 4.212, 6.824], [0.62, 0.262, 8.9], [7.752, -0.027, 10.095], [3.784, 10.035, 8.222], [9.432, 7.019, 6.601], [6.34, 7.835, 7.068], [2.412, 3.836, 15.775], [9.919, 4.668, 10.123], [6.823, 6.814, 9.912], [0.935, 5.774, 12.73], [8.34, 2.939, 5.494], [7.462, 1.465, 7.836], [5.576, 9.458, 11.144], [3.815, 1.123, 10.634], [4.188, 2.56, 11.336], [8.382, 4.258, 10.42], [5.08, 7.512, 15.973], [3.541, 6.37, 7.247], [8.438, 3.956, 7.578], [7.773, 9.65, 12.651], [2.795, 9.296, 5.924], [6.884, 3.112, 12.628], [5.598, 9.187, 6.504], [9.034, 8.489, 14.677], [0.24, 7.899, 6.058], [1.131, 9.771, 11.948], [7.418, 3.051, 22.232], [3.078, 0.359, 17.97], [2.183, 6.615, 19.946], [8.761, 4.572, 20.603], [7.417, 10.052, 22.232], [3.579, 1.298, 22.729], [1.78, 5.414, 18.217], [0.914, 6.546, 23.824], [7.461, 1.3, 24.189], [9.946, 6.548, 22.43], [9.945, 3.048, 22.432], [7.534, 2.971, 20.115], [2.208, 4.797, 24.2], [0.914, 3.046, 23.824], [0.87, 2.798, 19.296], [9.422, 5.233, 17.4], [6.043, 8.17, 20.617], [7.461, 4.799, 24.187], [6.168, 3.046, 23.819], [3.159, 8.298, 20.713], [8.831, 4.798, 22.716], [10.117, 1.375, 18.578], [2.631, 3.292, 20.066], [5.672, 3.143, 17.641], [10.268, 1.297, 24.245], [9.415, 10.179, 17.585], [1.25, 4.848, 20.564], [5.022, 1.296, 24.25], [4.459, 8.648, 16.923], [8.553, 0.27, 14.978], [0.914, 10.046, 23.825], [10.267, 4.798, 24.246], [2.168, 6.55, 22.243], [7.026, 9.554, 18.131], [10.237, 4.661, 19.233], [4.801, 1.669, 16.405], [2.579, 1.948, 16.664], [9.944, 10.047, 22.433], [4.112, 6.74, 19.009], [3.193, 1.397, 20.592], [4.692, 10.047, 22.437], [6.168, 6.546, 23.818], [2.208, 1.3, 24.201], [5.021, 8.296, 24.25], [6.445, 1.4, 14.716], [8.831, 1.297, 22.717], [6.261, 1.628, 18.85], [2.166, 3.052, 22.241], [7.419, 6.551, 22.232], [5.523, 6.212, 20.174], [-0.064, 6.789, 19.569], [2.209, 8.299, 24.198], [3.58, 8.297, 22.727], [8.38, 1.121, 20.504], [6.988, 9.9, 20.145], [5.021, 4.797, 24.25], [7.46, 8.298, 24.186], [6.373, 10.101, 15.848], [2.632, 10.042, 19.833], [5.1, -0.105, 17.558], [10.267, 8.296, 24.246], [4.692, 3.047, 22.437], [4.926, 10.018, 19.636], [6.168, 10.046, 23.819], [8.832, 8.297, 22.716], [1.606, 8.365, 18.771], [8.89, 2.984, 18.629], [9.068, 7.829, 17.359], [4.692, 6.546, 22.435], [3.579, 4.796, 22.728], [2.166, 10.053, 22.242], [3.75, 4.946, 20.662], [0.543, 10.373, 19.622], [1.63, 6.6, 15.579], [6.778, 7.51, 16.179], [7.198, 6.442, 19.0], [6.036, 4.177, 19.499], [10.156, 8.566, 18.914], [7.78, 6.128, 17.332], [7.688, 1.782, 13.096], [2.462, 1.178, 14.875], [8.81, 8.791, 20.258], [4.976, 8.583, 12.828], [3.618, 3.235, 18.177], [0.398, 3.946, 14.003], [4.799, 0.611, 13.726], [6.102, 3.383, 14.024], [2.64, 5.497, 16.558], [8.061, 9.36, 16.459], [4.45, 6.067, 16.439], [2.399, 0.032, 12.554], [9.097, 3.01, 15.605], [0.622, 1.718, 16.945], [10.498, 7.071, 14.227]]}, "run_times": ["melt and quench of 2 cells with the learned potential PET-MAD, 64 runs (166 atoms): 2,967 to 5,848 s each on 4 vCPUs (AMD EPYC, Intel Xeon).", "r²SCAN relaxation, 120 runs (166 atoms): 178 to 1,209 s each on 16 vCPUs (AMD EPYC, Intel Xeon).", "HSE06 single point, 3 runs (166 atoms): 631 to 930 s each on 16 vCPUs (AMD EPYC, Intel Xeon)."]}